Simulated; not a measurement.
{"formula": "HfRu", "space_group": "Pm-3m", "property": "optical response and colour of a metal", "method": {"name": "r²SCAN", "program": "dft", "known_error": "In our tests on 21 metals, its reflectance near 633 nm missed the measured one by 4 percentage points in the median, but by 19 to 28 in copper, TiN and AuAl₂, and in an earlier test by 38 in VN."}, "notes": ["The spectrum is that of independent particles, without local fields or spin–orbit coupling. The free electrons' damping isn't calculated, but taken as 0.1 eV. The transitions between bands are smeared by 0.1 eV, and their lifetimes, which would smooth peaks and dips, are left out.", "A reflectance is a flat surface's at normal incidence, and the colour is that of its mirror reflection in daylight. They and ε are means over polarisations. The film is free-standing and has that mean ε, and the sunlight is AM1.5G. The sphere is far smaller than the wavelength, and a value for a range is a mean over photon energy. The dip is the lowest clear local minimum from 390 to 750 nm, and its place is only rough.", "The lowest plasmon is taken as the first energy at which ε₁ rises through zero with an ε₂ under 2, or under 5 if that zero is sharp. The strongest peak of energy loss can lie far higher. Over 8 eV ε₁ often grazes zero, so the plasmon can be many eV wide, and another zero could have counted. Its energy hasn't been tested against measurement."], "structure": {"cell": {"a": 3.231}, "sites": [["Hf", "1a", 0, 0, 0], ["Ru", "1b", 0.5, 0.5, 0.5]], "relaxed_in": "r²SCAN", "starting_structure": "a measured one from the Crystallography Open Database"}, "values": {"unscreened_plasma_energy_of_free_electrons_eV": 4.19, "lowest_plasmon_eV": 12.86, "interband_onset_eV": null, "reflectance_percent": {"450 nm": 46, "550 nm": 50, "633 nm": 53, "650 nm": 53}, "permittivity_at_633_nm": {"ε1": 7.6, "ε2": 25}, "dip_in_reflectance": {"wavelength_nm": 430, "reflectance_percent": 45}, "interband_ε2": {"0.5 eV": 21, "0.75 eV": 34, "1 eV": 25, "1.25 eV": 22, "1.5 eV": 20, "2 eV": 24, "3 eV": 17, "5 eV": 14}, "colour_CIELAB": {"L*": 76, "a*": 1, "b*": 5, "C*": 5}, "sunlight_absorbed_by_an_opaque_piece_percent": 48, "daylight_through_a_10_nm_film_percent": 22, "absorption_of_a_small_sphere_in_water_um2_per_um3": {"400 to 700 nm": 11, "700 to 1350 nm": 4.6}, "mean_interband_ε2_from_800_to_2500_nm": 26}, "ground_state": {"method": "r²SCAN", "program": "dft", "energy_above_hull_meV_per_atom": 0, "magnetic_order": "none"}, "notes_on_the_results": {"notes": ["The mean ε₁ first rises through zero at 0.61 eV, but with an ε₂ of 39 that is too damped to count as a plasmon. The lowest zero that is sharp, or has little loss, is the plasmon at 12.86 eV.", "Up to 8 eV, the mean ε₂ of the transitions between bands has local peaks of 36 at 0.7 eV, 25 at 1.9 eV, 22 at 4.1 eV and 15 at 6.6 eV. It is already over 1 at 0.3 eV, the lowest energy that is looked at, so no onset is given. A clear window, in which it stays under 1 just above the plasmon, is looked for only where the plasmon lies under 5 eV.", "The absorption of a small sphere of it in water has no strong, clear peak between 0.5 and 5 eV, but rises to 37 μm² per μm³ by 5 eV. The sphere's plasmon needs ε₁ near −3.5 and a small ε₂."]}, "run_times": {"this_property": ["r²SCAN single point with independent-particle optics (2 atoms, 2,048 k-points, 21 empty bands): 49 s on 4 vCPUs (Intel Xeon)."]}}